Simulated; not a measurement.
{"fragment": "CH3OH", "formula": "CH4O", "covered_by": "CO*, 10 in the cell, or 9.8 a nm²", "face": "Ru(0001)", "about": "Part of a network of reactions for the thermal atomic layer deposition of Ru on itself. The slab was cut from the crystal at rev-vdW-DF2's lattice (a = 2.711, c = 4.276 Å), and is 6.4 Å thick, with its lowest 50% of atoms held. In rev-vdW-DF2's tests of this slab with Cl, CO and an adatom, a finer k-mesh than the energies' moved an energy of adsorption by up to 0.01 eV (0.5%), a wider cell (where the site was the same) by 0.01 eV (0.6%), and more held layers by 0.07 eV (3.3%), where the percentages are of those energies' mean size.", "method": "Plane-wave PAW DFT in our DFT code. rev-vdW-DF2 made the structures and vibrations, from starts that learned potentials proposed, and r²SCAN+rVV10, optB88-vdW and RPBE are single points on those structures. optB88-vdW is close kin to rev-vdW-DF2, so their agreement shows little. RPBE has no dispersion, so it binds large fragments too weakly, to the slab and to each other. A star marks what is adsorbed. Energies are electronic, with no zero-point energy unless they say so. PET-MAD ran with D3 dispersion. The slab is Ru64, with its lowest 32 atoms held, in a cell of 1.02 nm² by 22.5 Å, with a dipole correction. Its k-mesh is 2×2 shifted for structures and 3×3 shifted for energies, which are extrapolated from a Gaussian smearing of 0.2 eV. Each energy had a search for lower electronic states. rev-vdW-DF2's also tested for a magnet, and the other methods have spin only where it found one. In a bond or a structure the slab's atoms are marked (s) and the layer's (l), and z is from the slab's highest atom under the layer alone. Atoms count as bonded within 1.22 times the sum of their covalent radii plus 0.1 Å, and hollows of different stacking aren't told apart. Wavenumbers are with the slab held still, so by the reduced mass the stretch of a bond to one of its atoms is too low, by up to about half where that atom is much the lighter. The layer is held still too, so the stretch of a heavy atom's bond to one of its light atoms can be several times too low. The layer's copies are spectators, and whatever the equation names is added to them. Every structure has that same count, which stay whole on the slab but are arranged anew, and its energy is taken against the layer alone, as its own search arranged it, which needn't be the lowest way. What is added can squeeze the spectators into the rest of a small cell, which can cost more than on a wide face at this coverage. Only a metal atom that is added, bare or in a complex, may bond to spectators, and not if one of its ligands is their like. Any other bond to one counts as another species, and so as another step. Whether such a layer would form, or last at a process's temperature, isn't tested here.", "the_layer_alone_in_rev-vdW-DF2": {"copies_by_their_bonds": {"C to 3 Ru": 7, "C to 1 Ru": 3}}, "known_errors": ["Against 9 binding energies of H, O and small molecules on Ru, Rh and Ir, derived from measurements, the mean absolute error was 0.33 eV (29% of the mean size) in rev-vdW-DF2, 0.49 (43%) in r²SCAN+rVV10, 0.33 (29%) in optB88-vdW and 0.29 (25%) in RPBE. In rev-vdW-DF2, all of them were too strong. RPBE's error is mostly that of NH₃ and two alkanes, which it binds too weakly or not at all. In rev-vdW-DF2, 7 differences between them of over 0.2 eV (0.61 on average) were 25% off, and 100% had the right sign. So rev-vdW-DF2 missed our pass mark (0.2 eV and 25%, with differences under 50% off and 85% right in sign). Trends between faces are barely tested. No measured case had a halogen, a precursor or a large ligand, or was on Mo or a compound.", "That check is of clean faces. Among spectators only two values were checked, water's binding among O on Ru and CO's barrier to burning among O on Rh (with 0.44 of a layer, against the measured 0.5), and the mean absolute error was 0.18 eV (20% of the mean size) in rev-vdW-DF2, 0.33 (37%) in r²SCAN+rVV10, 0.18 (21%) in optB88-vdW and 0.27 (30%) in RPBE. These are too few for a pass.", "A lower arrangement may exist. A fragment that is no step's reactant has seldom had such a start.", "Of 161 random states and tops on covered faces, a search twice as long from another seed found one lower by over 0.1 eV for 29 (18%), by 1.12 eV at most, and only a higher one for 25. It found one for 1 of the 2 that had none.", "In 14 random cases with no spin in the narrower cells, VASP's r²SCAN+rVV10 gave the saddles' heights over their two ends within 0.008 eV of this program's on average (1.0% of their mean size), and 0.04 eV at worst."], "search": "The learned potential PET-MAD relaxed 72 starts, and then 32 changes to the lowest. Another learned potential relaxed the lowest again. DFT relaxed 4 of the proposed structures.", "reaction": "CH3OH(g) → CH3OH*", "its_energy_eV": {"covered": {"rev-vdW-DF2": -1.06, "r²SCAN+rVV10": -1.21, "optB88-vdW": -1.11, "RPBE": 0.08, "range": "1.29 eV, 149% of their mean size (0.15 eV without RPBE)", "signs": "differ, but only by RPBE's"}, "clean": {"rev-vdW-DF2": -0.76, "r²SCAN+rVV10": -0.92, "optB88-vdW": -0.78, "RPBE": -0.12}}, "rise_from_the_clean_face_eV": {"rev-vdW-DF2": -0.3, "r²SCAN+rVV10": -0.3, "optB88-vdW": -0.33, "RPBE": 0.2, "range": "0.53 eV, 188% of their mean size (0.03 eV without RPBE)", "signs": "differ, but only by RPBE's"}, "in_rev-vdW-DF2": {"bonded": "O to 1 Ru", "bonded_on_the_clean_face": "O to 1 Ru", "bonds_to_the_slab_Å": {"O5–Ru(s)": [2.22]}, "own_bonds_Å": {"C1–H2": 1.1, "C1–H3": 1.09, "C1–H4": 1.1, "C1–O5": 1.45, "O5–H6": 0.98}, "bader_charge_e": 0.11, "bader_charges_e": {"C1": 0.44, "H2": 0.06, "H3": 0.04, "H4": 0.06, "O5": -1.09, "H6": 0.6}, "work_function_eV": {"the_layer_alone": 6.91, "with_it": 6.33}, "wavenumbers_cm-1": "123 155 185 187 254 302 481 957 1096 1124 1389 1416 1428 1446 2966 3052 3066 3437", "to_the_nearest_spectators_Å": ["H6–O(l) 1.92", "C1–O(l) 2.92", "C1–O(l) 2.93"], "structure_Å": "C1 0.00 0.00 3.32; H2 -0.29 -0.88 3.91; H3 -0.89 0.52 2.95; H4 0.62 0.69 3.91; O5 0.76 -0.44 2.16; H6 1.56 -0.91 2.48; Ru(s) 0.61 -0.35 -0.05; O(l) 3.22 -1.86 2.58; O(l) -2.13 -1.86 2.57; O(l) 0.54 2.77 2.57"}, "run_times": ["a search for a fragment's layers with the learned potential PET-MAD (104 atoms): 2,716 s on 16 vCPUs (AMD EPYC).", "anneals by molecular dynamics, and relaxations with a learned potential, and not DFT (84 atoms): 67 s on one shared H100.", "relaxations with a learned potential, and not DFT, 2 runs (84 to 90 atoms): 2 to 4 s each on one shared H100.", "rev-vdW-DF2 relaxation of a slab in our DFT code, 8 runs (84 to 90 atoms): 60 to 302 s each on 16 vCPUs (AMD EPYC, Intel Xeon).", "rev-vdW-DF2 single point on a slab in our DFT code, with a search for lower electronic states, 3 runs (84 to 90 atoms): 22 to 358 s each on 16 vCPUs (AMD EPYC).", "a search for a fragment's poses with the learned potential PET-MAD (70 atoms): 134 s on 16 vCPUs (AMD EPYC).", "a search for a fragment's poses among spectators with the learned potential PET-MAD (90 atoms): 327 s on 16 vCPUs (Intel Xeon).", "r²SCAN+rVV10 single point on a slab in our DFT code, with a search for lower electronic states, 2 runs (84 to 90 atoms): 137 to 369 s each on 16 vCPUs (AMD EPYC, Intel Xeon).", "optB88-vdW single point on a slab in our DFT code, with a search for lower electronic states, 2 runs (84 to 90 atoms): 42 to 52 s each on 16 vCPUs (AMD EPYC).", "RPBE single point on a slab in our DFT code, with a search for lower electronic states, 2 runs (84 to 90 atoms): 32 to 66 s each on 16 vCPUs (AMD EPYC).", "rev-vdW-DF2 force constants of an adsorbate by finite differences in our DFT code (90 atoms): 959 s on 16 vCPUs (Intel Xeon)."]}